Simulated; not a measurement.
{"formula": "Mn3Ir", "space_group": "Pm-3m", "property": "orbital make-up of the electronic states", "method": {"name": "r²SCAN, with Löwdin's projections of the states", "program": "our DFT code", "known_error": "In our tests on 61 crystals, our DFT code and VASP agreed within 0.05 eV on a centre and 1 point on a share nine times in ten, but another choice of orbitals often changes a share by 10 to 60% of itself, and typically moves a centre by 0.1 eV, or by 0.3 for an early metal's d and 0.7 for a metal's p."}, "notes": ["Our DFT code projects the states on free atoms' orbitals, made orthogonal by Löwdin's method, and our own script averages over energy, so counts and shares are approximate.", "A shell's centre is the mean energy of the middle 80% of its filled states, over all its element's atoms, and its marks are the means around their 10% and 90% points. Its count includes its share of the bonds, so a formally empty shell has one too.", "Energies are from the Fermi level, and states are counted down to −12 eV. A shell may have gaps between its marks, so its centre is a mean and needn't be a level. Weight in a distant band can pull a mark far out, and the centre too.", "Densities of states are of both spins, and are converged to about 5%, except beside narrow peaks and in dips. Those at the Fermi level are averaged over about 0.1 eV, so beside a steep edge they take in its tail.", "The rest of the states lies in shells that aren't named, such as most elements' outer s, or in no orbital, as between the atoms. Most metals' empty p shells aren't projected on, so their neighbours' counts and shares take in part of that weight.", "These states are calculated without spin–orbit coupling, which would split Ir 5d.", "The remaining notes are on the crystal's structure and ground state.", "r²SCAN can give a metal moments that are too large, or that the real one lacks, and can choose the wrong order.", "r²SCAN's large moments on Mn made several metals' volumes over 5% too large in our tests."], "caution": "The crystal's structure or ground state is in some doubt; see the notes after the results.", "structure": {"cell": {"a": 3.817}, "sites": [["Mn", "3c", 0, 0.5, 0.5], ["Ir", "1a", 0, 0, 0]], "relaxed_in": "r²SCAN", "starting_structure": "a calculated one from the Alexandria database"}, "values": {"filled_shells": {"Mn 3d": {"electrons_per_atom": 5.6, "centre_eV": -3.26, "lower_mark_eV": -5.0, "upper_mark_eV": -1.2}, "Ir 5d": {"electrons_per_atom": 8.2, "centre_eV": -3.11, "lower_mark_eV": -5.1, "upper_mark_eV": -1.2}}, "states_at_the_fermi_level_per_eV_per_atom": 0.37, "mean_states_per_eV_per_atom_in_ranges_from_the_fermi_level": {"−1.5 to 0 eV": 0.71, "−0.3 to 0 eV": 0.39, "0 to 0.3 eV": 0.41, "0 to 1.5 eV": 0.88}, "shares_at_the_fermi_level_percent": {"Mn 3d": 64, "Ir 5d": 15, "the rest": 20}, "states_at_the_fermi_level_per_eV_per_atom_of_its_element": {"Mn 3d": 0.32, "Ir 5d": 0.23}}, "ground_state": {"method": "r²SCAN", "program": "our DFT code", "energy_above_hull_meV_per_atom": 0, "magnetic_order": "ferrimagnetic"}, "notes_on_the_results": {"notes": ["Within 1.5 eV of the Fermi level the density of states, per eV and atom and averaged over about 0.1 eV, is highest (1.36) at the upper end of that range. Within 1.5 eV of the Fermi level it is lowest (0.37) at −0.05 eV.", "The remaining notes are on the crystal's structure and ground state.", "A non-collinear magnetic order, of which none was calculated, is likely to be lower.", "In its magnetic order, a distortion strains the crystal by up to 2.3%, which is averaged out in the structure that is given."]}, "run_times": {"this_property": ["Our DFT code, r²SCAN single point with density of states (4 atoms, 810 k-points, 5,202-point k-mesh for the density of states, spin-polarised): 72 s on 4 vCPUs (Intel Xeon)."]}}